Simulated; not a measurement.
{"material": "amorphous SiO₂/largely crystalline HfO₂ with an oxide layer of 50% Mg and 50% Ti", "family": "dipole layers between amorphous silica and largely crystalline hafnia", "design": {"dopant": "Mg", "codopant": "Ti", "share": 50}, "added_cations_1e14_per_cm2": {"Mg": 3.63, "Ti": 3.63}, "method": "Learned potentials made this structure. NEP89 quenched the two films, and PET-MAD relaxed them, and then, with every mass set to 25 u, melted the middle of the stack at 5000 K, held it at 3200 K for 4.5 ps, cooled it to 1400 K in 9 ps and then to 100 K, and relaxed it. r²SCAN at 500 eV (PAW, Γ point, dipole correction) then relaxed it for up to 12 steps, towards 0.12 eV/Å. Atoms tagged 0 stayed where the potentials put them, and those tagged 2 moved as one body. The undoped stacks' and crystalline oxides' values were calculated beforehand in the DFT code, with the same PAW files. A threshold shift is the vacuum step of a blank, which is the same stack with a layer of HfO₂, less this stack's.", "check_against_measurements": "This method missed its check: for six elements, differences between mean shifts were 0.32 V off, where 0.25 was allowed and predicting no change gives 0.44. That supports a large change's direction, and not its size. The other quantities are unchecked. Measured with Ti alone, in other stacks: about +0.25 V for 1 nm of its oxide (Maeng et al., Applied Physics Letters 96, 082905, 2010).", "limits": "There is no silicon channel, gate metal or fixed charge, and the layer was put at the interface by hand. The potentials have no explicit long-range electrostatics. PET-MAD's energies favour large dipoles more than r²SCAN's do, so it probably exaggerates differences between layers. The slab's free faces can set its gap. The melt's height is fixed by an assumed volume for each oxide, which the added thickness mostly repeats.", "note": "This is one small glass. Its step scatters from glass to glass by 0.6 to 1.2 V, depending on the layer, so only the mean of many is a prediction. A state's shares are as the DFT code divides it among the atoms, and another division would give other shares.", "zero_of_the_shifts": "The blank only adds HfO₂ to HfO₂, which should shift nothing, yet its vacuum step lies 0.26 ± 0.05 V from that of the stack with no layer, for an unknown cause. So the zero of these shifts is unsure by about that much, and those from the blank were mostly more negative than the measured ones. This layer's mean shift is negative from the blank and positive from the stack with no layer, so the calculation doesn't show which way it moves a threshold.", "threshold_shift_of_all_cells_V": {"mean": -0.203, "standard_error": 0.084, "cells": 128, "mean_from_the_stack_with_no_layer": 0.062}, "r2SCAN": {"vacuum_step_hafnia_less_silica_eV": -0.645, "slab_gap_eV": 3.393, "highest_filled_state_shares": {"O": 0.95, "Si": 0.0, "Hf": 0.05, "Mg": 0.0, "Ti": 0.0}, "lowest_empty_state_shares": {"O": 0.21, "Si": 0.01, "Hf": 0.02, "Mg": 0.0, "Ti": 0.75}, "threshold_shift_V": -1.354, "largest_force_left_eV_per_angstrom": 0.105, "dopants": {"Mg": {"effective_coordination_number": 4.43, "oxygen_bond_angstrom": 2.069, "share_of_its_oxygens_on_Si": 0.15, "share_of_its_oxygens_on_Hf": 0.62}, "Ti": {"effective_coordination_number": 4.18, "oxygen_bond_angstrom": 1.854, "share_of_its_oxygens_on_Si": 0.18, "share_of_its_oxygens_on_Hf": 0.65}}, "Si_O_Si_bridges": 46, "oxygens_on_one_Si": 4, "O_O_bonds": 0}, "HSE06_on_that_structure": {"vacuum_step_hafnia_less_silica_eV": -0.703, "slab_gap_eV": 4.673}, "structure_from_the_learned_potentials": {"cell_angstrom": [10.5, 10.5, 29.0], "elements": "O O O O Si O O Si O O O Si O O Si O O Si O O O O O O O O O O Si O Si O Si O O Si O Si O O O O Si O Si O O Si O O Si Si Si O O Si O O O O O Si Si O Si Si O Si Si Si O O O O O O O O O O O Hf Hf O Hf Hf O O O O O O O O O O O O O Hf O Hf O Hf O O O Hf O O O O Hf O O O O O Hf O Hf O Hf Hf Hf Hf Hf Hf Hf Hf O O O Hf Hf O O Hf O O O Hf O Hf O O O O O Mg O Ti O Ti Mg O O O Mg Ti O Ti Mg O", "tags": "10111101010011110011001101001001100010001001010101010111000000010100100111211111222121211122212122222212121112221111221211211111212212222222111211111111111111111111", "positions_angstrom": [[1.367, 1.979, 10.103], [8.316, 8.392, 5.678], [5.101, 9.017, 17.787], [2.018, 0.569, 12.131], [2.624, 1.732, 11.113], [8.698, 4.818, 12.42], [6.318, 6.711, 5.5], [4.524, 3.993, 10.997], [1.421, 1.264, 5.754], [6.432, 0.691, 10.52], [6.534, 1.057, 6.179], [5.37, 5.598, 6.192], [4.761, 9.205, 10.532], [4.145, 5.008, 9.826], [8.796, 9.013, 11.867], [0.042, 2.998, 12.664], [9.181, 1.003, 5.82], [1.27, 0.757, 9.051], [8.117, 9.703, 13.173], [8.026, 2.312, 11.888], [0.269, 9.429, 5.954], [5.67, 9.144, 5.986], [8.751, 7.466, 12.421], [3.328, 7.384, 9.457], [2.613, 5.385, 7.795], [6.74, 6.195, 11.292], [7.86, 4.992, 8.356], [8.038, 2.604, 7.536], [5.61, 6.17, 12.468], [3.978, 0.631, 5.955], [2.709, 4.539, 6.41], [9.16, 6.236, 10.214], [3.712, 8.046, 10.893], [3.137, 3.019, 6.708], [5.168, 0.045, 8.252], [8.206, 8.943, 8.579], [1.242, 9.87, 9.84], [0.126, 0.5, 6.337], [1.202, 4.577, 5.818], [2.591, 0.856, 8.124], [1.342, 4.087, 15.355], [9.595, 8.329, 8.0], [6.825, 8.054, 6.261], [4.402, 7.11, 11.984], [2.78, 1.459, 6.623], [3.854, 1.084, 10.318], [8.992, 4.563, 6.016], [8.33, 6.158, 11.599], [10.44, 6.802, 6.026], [5.829, 3.193, 10.48], [10.389, 5.257, 6.499], [1.336, 9.713, 11.445], [3.793, 6.082, 8.635], [10.353, 9.525, 11.991], [9.481, 3.68, 10.196], [6.484, 2.025, 11.45], [3.939, 5.173, 5.523], [8.042, 10.459, 8.013], [7.034, 8.044, 7.89], [0.086, 0.824, 7.95], [4.993, 6.322, 7.592], [9.786, 8.22, 6.385], [7.77, 4.099, 7.006], [8.311, 9.02, 10.26], [9.235, 4.966, 9.225], [5.068, 0.128, 9.855], [6.305, 4.276, 6.348], [5.329, 0.082, 6.629], [9.24, 3.405, 11.798], [7.97, 1.132, 6.901], [10.423, 5.112, 8.133], [2.363, 8.506, 11.682], [1.141, 6.502, 17.111], [8.98, 7.518, 15.75], [5.68, 7.124, 23.446], [10.2, 7.221, 19.773], [1.69, 0.598, 18.819], [4.426, 3.464, 19.891], [4.432, 0.154, 19.913], [0.32, 1.269, 14.913], [8.443, 1.873, 21.684], [1.723, 8.87, 23.072], [4.309, 0.121, 21.973], [4.945, 4.661, 12.437], [9.556, 3.623, 21.973], [6.175, 8.545, 19.43], [5.721, 5.367, 21.49], [5.628, 9.466, 15.0], [4.616, 7.12, 19.909], [9.663, 3.722, 19.831], [8.122, 7.119, 23.498], [2.87, 0.12, 23.497], [3.194, 5.371, 21.685], [6.966, 0.071, 19.471], [0.429, 7.122, 23.444], [6.832, 3.67, 19.352], [5.68, 3.62, 23.448], [0.472, 8.869, 21.487], [2.871, 3.62, 23.5], [1.722, 5.37, 23.072], [8.121, 0.12, 23.496], [6.975, 8.869, 23.074], [4.676, 1.258, 17.622], [1.723, 1.868, 23.072], [4.234, 5.229, 17.607], [0.471, 5.371, 21.486], [9.656, 1.961, 17.892], [3.369, 10.198, 18.242], [3.524, 6.973, 15.543], [3.193, 1.872, 21.684], [8.445, 8.87, 21.683], [8.442, 5.372, 21.682], [8.227, 3.549, 18.006], [6.219, 7.255, 16.272], [5.442, 1.96, 12.666], [7.87, 8.609, 18.232], [8.121, 3.622, 23.5], [5.721, 1.862, 21.49], [2.702, 5.339, 16.353], [0.47, 1.862, 21.488], [7.857, 6.713, 17.322], [6.239, 6.496, 13.882], [6.973, 1.869, 23.074], [0.306, 5.358, 19.177], [0.623, 9.002, 19.397], [5.285, 5.255, 19.324], [0.569, 2.144, 19.292], [8.521, 0.081, 18.114], [4.308, 3.622, 21.976], [5.709, 1.817, 19.33], [2.871, 7.12, 23.498], [5.721, 8.868, 21.49], [9.801, 0.121, 19.824], [9.559, 0.121, 21.971], [6.974, 5.37, 23.074], [3.193, 8.87, 21.683], [0.43, 3.622, 23.442], [4.308, 7.122, 21.974], [5.681, 0.122, 23.446], [0.43, 0.121, 23.444], [0.616, 9.074, 14.921], [6.045, 0.652, 16.19], [6.89, 6.548, 19.099], [9.559, 7.121, 21.971], [2.396, 8.551, 18.833], [8.004, 10.471, 16.07], [2.836, 1.95, 14.258], [1.508, 3.828, 18.672], [9.333, 5.322, 17.874], [7.237, 8.197, 14.496], [7.147, 1.758, 17.657], [0.18, 7.972, 16.244], [4.11, 4.372, 14.994], [4.454, 2.853, 14.035], [1.97, 0.065, 14.946], [10.289, 9.232, 17.545], [3.236, 9.777, 16.202], [5.692, 2.207, 15.151], [5.658, 5.448, 15.626], [4.605, 8.36, 16.054], [7.168, 4.768, 16.751], [1.066, 2.735, 14.24], [9.403, 10.385, 14.618], [3.19, 3.17, 11.594]]}, "structure_after_r2SCAN": {"cell_angstrom": [10.5, 10.5, 29.0], "elements": "O O O O Si O O Si O O O Si O O Si O O Si O O O O O O O O O O Si O Si O Si O O Si O Si O O O O Si O Si O O Si O O Si Si Si O O Si O O O O O Si Si O Si Si O Si Si Si O O O O O O O O O O O Hf Hf O Hf Hf O O O O O O O O O O O O O Hf O Hf O Hf O O O Hf O O O O Hf O O O O O Hf O Hf O Hf Hf Hf Hf Hf Hf Hf Hf O O O Hf Hf O O Hf O O O Hf O Hf O O O O O Mg O Ti O Ti Mg O O O Mg Ti O Ti Mg O", "tags": "10111101010011110011001101001001100010001001010101010111000000010100100111211111222121211122212122222212121112221111221211211111212212222222111211111111111111111111", "positions_angstrom": [[1.374, 1.97, 10.122], [8.316, 8.392, 5.678], [4.884, 9.498, 17.557], [2.038, 0.584, 12.165], [2.644, 1.761, 11.128], [8.515, 4.866, 12.34], [6.318, 6.711, 5.5], [4.617, 3.985, 10.923], [1.421, 1.264, 5.754], [6.4, 0.639, 10.568], [6.534, 1.057, 6.179], [5.37, 5.598, 6.192], [4.668, 9.193, 10.514], [4.224, 5.014, 9.782], [8.774, 9.078, 11.826], [0.005, 3.197, 12.571], [9.181, 1.003, 5.82], [1.27, 0.757, 9.051], [8.015, 9.802, 13.054], [8.005, 2.3, 11.916], [0.269, 9.429, 5.954], [5.67, 9.144, 5.986], [8.84, 7.532, 12.361], [3.247, 7.367, 9.429], [2.613, 5.385, 7.795], [6.728, 6.416, 11.208], [7.86, 4.992, 8.356], [8.038, 2.604, 7.536], [5.599, 6.279, 12.376], [3.978, 0.631, 5.955], [2.709, 4.539, 6.41], [9.18, 6.25, 10.188], [3.607, 8.04, 10.864], [3.137, 3.019, 6.708], [5.168, 0.045, 8.252], [8.206, 8.943, 8.579], [1.283, 9.876, 9.841], [0.126, 0.5, 6.337], [1.202, 4.577, 5.818], [2.591, 0.856, 8.124], [1.153, 4.47, 15.25], [9.595, 8.329, 8.0], [6.825, 8.054, 6.261], [4.277, 7.042, 11.903], [2.78, 1.459, 6.623], [3.849, 1.098, 10.315], [8.992, 4.563, 6.016], [8.31, 6.259, 11.549], [10.44, 6.802, 6.026], [5.895, 3.152, 10.412], [10.389, 5.257, 6.499], [1.307, 9.748, 11.451], [3.793, 6.082, 8.635], [10.291, 9.688, 11.916], [9.413, 3.665, 10.167], [6.459, 1.997, 11.47], [3.939, 5.173, 5.523], [8.042, 10.459, 8.013], [7.034, 8.044, 7.89], [0.086, 0.824, 7.95], [4.993, 6.322, 7.592], [9.786, 8.22, 6.385], [7.77, 4.099, 7.006], [8.279, 9.03, 10.233], [9.235, 4.966, 9.225], [5.043, 0.111, 9.86], [6.305, 4.276, 6.348], [5.329, 0.082, 6.629], [9.141, 3.466, 11.766], [7.97, 1.132, 6.901], [10.423, 5.112, 8.133], [2.279, 8.499, 11.691], [0.97, 6.947, 16.858], [8.78, 7.951, 15.577], [5.425, 7.585, 23.214], [9.966, 7.68, 19.524], [1.456, 1.052, 18.598], [4.188, 3.936, 19.649], [4.179, 0.611, 19.671], [0.188, 1.585, 14.812], [8.187, 2.334, 21.452], [1.467, 9.331, 22.84], [4.054, 0.582, 21.741], [5.087, 4.692, 12.343], [9.301, 4.084, 21.741], [5.936, 9.016, 19.214], [5.466, 5.828, 21.258], [5.434, 9.909, 14.782], [4.377, 7.569, 19.663], [9.412, 4.17, 19.609], [7.867, 7.58, 23.267], [2.615, 0.582, 23.265], [2.938, 5.832, 21.453], [6.729, 0.534, 19.266], [0.174, 7.584, 23.212], [6.606, 4.115, 19.159], [5.425, 4.081, 23.216], [0.217, 9.33, 21.256], [2.615, 4.081, 23.268], [1.467, 5.831, 22.84], [7.866, 0.581, 23.265], [6.719, 9.33, 22.842], [4.447, 1.71, 17.373], [1.467, 2.329, 22.841], [4.063, 5.675, 17.332], [0.215, 5.832, 21.254], [9.432, 2.414, 17.663], [3.125, 10.663, 17.996], [3.361, 7.405, 15.278], [2.938, 2.333, 21.452], [8.189, 9.331, 21.452], [8.187, 5.833, 21.45], [8.006, 3.995, 17.819], [6.019, 7.705, 16.084], [5.373, 2.028, 12.638], [7.638, 9.077, 18.02], [7.866, 4.083, 23.268], [5.465, 2.324, 21.259], [2.513, 5.789, 16.105], [0.215, 2.323, 21.256], [7.663, 7.162, 17.162], [6.178, 6.722, 13.772], [6.718, 2.33, 22.843], [0.079, 5.796, 18.993], [0.4, 9.464, 19.169], [5.083, 5.712, 19.104], [0.326, 2.584, 19.078], [8.284, 0.542, 17.912], [4.052, 4.083, 21.745], [5.459, 2.275, 19.103], [2.615, 7.581, 23.266], [5.466, 9.329, 21.258], [9.567, 0.584, 19.592], [9.304, 0.582, 21.739], [6.718, 5.831, 22.843], [2.938, 9.332, 21.451], [0.175, 4.084, 23.21], [4.053, 7.584, 21.742], [5.425, 0.583, 23.214], [0.174, 0.582, 23.212], [0.452, 9.425, 14.676], [5.838, 1.118, 15.972], [6.684, 7.018, 18.926], [9.304, 7.582, 21.739], [2.168, 9.01, 18.599], [7.79, 10.934, 15.853], [2.704, 2.319, 14.101], [1.281, 4.272, 18.518], [9.13, 5.766, 17.661], [7.025, 8.545, 14.406], [6.915, 2.204, 17.459], [-0.008, 8.39, 16.043], [3.884, 4.791, 14.715], [4.323, 3.255, 13.836], [1.833, 0.389, 14.604], [10.078, 9.681, 17.306], [3.029, 10.193, 15.963], [5.555, 2.764, 15.022], [5.42, 5.86, 15.517], [4.402, 8.811, 15.838], [6.934, 5.23, 16.613], [0.948, 3.063, 14.191], [9.243, 10.701, 14.498], [3.243, 3.229, 11.525]]}, "run_times": ["melt and quench of 2 cells with the learned potential PET-MAD, 64 runs (164 atoms): 3,174 to 5,339 s each on 4 vCPUs (AMD EPYC, Intel Xeon).", "r²SCAN relaxation, 128 runs (164 atoms): 105 to 850 s each on 16 vCPUs (AMD EPYC, Intel Xeon).", "HSE06 single point, 4 runs (164 atoms): 424 to 1,184 s each on 16 vCPUs (AMD EPYC, Intel Xeon)."]}